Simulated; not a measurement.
{"formula": "OsSi", "space_group": "P2_13", "property": "orbital make-up of the electronic states", "method": {"name": "r²SCAN, with Löwdin's projections of the states", "program": "our DFT code", "known_error": "In our tests on 61 crystals, our DFT code and VASP agreed within 0.05 eV on a centre and 1 point on a share nine times in ten, but another choice of orbitals often changes a share by 10 to 60% of itself, and typically moves a centre by 0.1 eV, or by 0.3 for an early metal's d and 0.7 for a metal's p."}, "notes": ["Our DFT code projects the states on free atoms' orbitals, made orthogonal by Löwdin's method, and our own script averages over energy, so counts and shares are approximate.", "A shell's centre is the mean energy of the middle 80% of its filled states, over all its element's atoms, and its marks are the means around their 10% and 90% points. Its count includes its share of the bonds, so a formally empty shell has one too.", "Energies are from the valence-band top, and states are counted down to −12 eV, or −17 for Si 3p. A shell may have gaps between its marks, so its centre is a mean and needn't be a level. Weight in a distant band can pull a mark far out, and the centre too.", "The shares of the highest filled and the lowest empty state are means over any states that are degenerate with them. Those within 0.3 eV can differ, since a flatter band nearby can outweigh that state.", "The rest of the states lies in shells that aren't named, such as most elements' outer s, or in no orbital, as between the atoms. Most metals' empty p shells aren't projected on, so their neighbours' counts and shares take in part of that weight.", "These states are calculated without spin–orbit coupling, which would split Os 5d, and could mix or swap the make-up of the band edges.", "The remaining notes are on the crystal's structure and ground state.", "In an intermetallic compound, boride, carbide or silicide of a transition metal, the gap in r²SCAN can be too wide as well as too narrow.", "With spin–orbit coupling a gap in r²SCAN is usually too narrow, so it needn't be nearer the real one than the gap without."], "values": {"filled_shells": {"Os 5d": {"electrons_per_atom": 7.2, "centre_eV": -3.64, "lower_mark_eV": -7.2, "upper_mark_eV": -1.0}, "Si 3p": {"electrons_per_atom": 2.7, "centre_eV": -5.34, "lower_mark_eV": -9.5, "upper_mark_eV": -2.1}}, "shares_within_0.3_eV_of_the_valence_band_top_percent": {"Os 5d": 67, "Si 3p": 21, "the rest": 12}, "shares_within_0.3_eV_of_the_conduction_band_bottom_percent": {"Os 5d": 92, "Si 3p": 5, "the rest": 4}, "shares_of_the_highest_filled_state_percent": {"Os 5d": 57, "Si 3p": 30, "the rest": 13}, "shares_of_the_lowest_empty_state_percent": {"Os 5d": 90, "Si 3p": 4, "the rest": 6}}, "structure": {"cell": {"a": 4.758}, "sites": [["Os", "4a", 0.1264, 0.1264, 0.1264], ["Si", "4a", 0.4145, 0.4145, 0.4145]], "relaxed_in": "r²SCAN", "starting_structure": "a measured one from the Crystallography Open Database"}, "ground_state": {"method": "r²SCAN", "program": "our DFT code", "energy_above_hull_meV_per_atom": 0, "magnetic_order": "none"}, "run_times": {"this_property": ["Our DFT code, r²SCAN single point with density of states (8 atoms, 6×6×6 k-mesh, 12×12×12 k-mesh for the density of states): 30 s on 4 vCPUs (AMD EPYC)."]}}